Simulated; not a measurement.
{"formula": "Ca3Ni2O7", "space_group": "Cmc2_1", "property": "surface energy and band edges", "of": {"face": "(1 0 0)", "termination": "O, with Ca at 0.16 Å beneath it as cut"}, "method": {"name": "r²SCAN on a slab, with HSE06 for the band edges that are marked so", "program": "dft", "known_error": "In our tests on ten faces, ionisation energies were on average 0.4 eV off in HSE06 and 0.8 in r²SCAN, and up to 1.1 and 1.7 too low (MgO), and seven faces' affinities 0.3 and 0.4 eV off on average, and up to 0.9 and 1.2; the surface energy is untested."}, "notes": ["The band edges given are the crystal's own.", "The surface stress is rough: in our test on one face of a metal, it went from 0.8 to 1.9 N/m with the mesh and the thickness.", "The cut breaks 14.8 Ca–O (2.31 Å) bonds per nm², for the two new faces together.", "The slab's atoms weren't shaken in DFT, so any distortion that orders the orbitals at the face may have been missed. In our tests with a U on six faces whose ions have a choice of orbitals, shaking lowered two surface energies, by 12 and 23%.", "The slab is bare and stoichiometric. A learned potential (PET-OMat) chose its cut and starting positions, from which r²SCAN relaxed it, with its middle held. A reconstruction may have been missed."], "caution": "Some of these results are doubtful; see the notes after them.", "values": {"surface_energy_J_per_m2": 0.77, "ionisation_energy_eV": 4.11, "electron_affinity_eV": 4.0, "ionisation_energy_hse06_eV": 4.77, "electron_affinity_hse06_eV": 3.97, "work_function_eV": 4.07, "gap_at_face_eV": 0.0, "tensile_surface_stress_averaged_over_directions_N_per_m": 1.6, "outer_atoms_move_out_from_slab_middle_A": {"O": 0.01}}, "structure": {"cell": {"a": 19.236, "b": 5.181, "c": 5.205}, "sites": [["Ca", "4a", 0, 0.2427, 0], ["Ca", "8b", 0.1862, 0.2468, 0.0824], ["Ni", "8b", 0.0972, 0.2489, 0.5451], ["O", "4a", 0, 0.3209, 0.5523], ["O", "8b", 0.0836, 0.0437, 0.251], ["O", "8b", 0.1107, 0.4594, 0.8339], ["O", "8b", 0.1946, 0.2091, 0.5451]], "relaxed_in": "r²SCAN", "starting_structure": "a calculated one from the Materials Project", "slab": {"atoms": 72, "thickness_A": 28.9, "surface_cell": {"a": 5.18, "b": 5.2, "gamma": 90.0}}}, "ground_state": {"method": "r²SCAN", "program": "dft", "energy_above_hull_meV_per_atom": 61, "magnetic_order": "none"}, "notes_on_the_results": {"notes": ["The face has states of its own at the Fermi level. Moments or a larger reconstruction could open a gap and lower the energy.", "The band edges in HSE06 rest on its gap for the crystal, of 0.80 eV. If this gap lies between the filled and the empty d levels of Ni, HSE06 may overstate it, since in pyrite it sets such levels over 1 eV farther apart than GW does (Zhang and Jiang, 2021, Front. Chem. 9, 747972).", "HSE06 was run on a mesh that is coarse for a slab with no gap, so its band edges are less sure.", "In r²SCAN+U (U = 2.4 eV on Ni) the crystal is a metal. Here it's relaxed and cut without the U, which our slabs keep only for closed shells, or for magnets with a clear gap. The slab's d or f electrons may still have settled in other orbitals than the crystal's, which isn't checked directly.", "The remaining notes are on the crystal's structure and ground state.", "In r²SCAN, a gap as narrow as this crystal's is often half the real one, or less."]}, "run_times": {"this_property": ["The learned potential PET-OMat, first guess at the structure, which DFT may not use (24 atoms): 13 s on 4 vCPUs (AMD EPYC).", "The learned potential PET-OMat, screening and relaxations of candidate slabs, 4 runs: from 77 s (at most 128 atoms, 1 face) to 10 min (at most 128 atoms, 12 faces) on 16 vCPUs (AMD EPYC), summing to 21 min.", "r²SCAN relaxation in a fixed cell, 8 runs (cell with vacuum): from 21 s (48 atoms, 25 k-points, 5 steps) to 2.4 min (96 atoms, 28 k-points, 6 steps) on 16 vCPUs (AMD EPYC), summing to 8.6 min.", "r²SCAN single point, 13 runs: from 16 s (48 atoms, 8 k-points, cell with vacuum) to 3.9 min (96 atoms, 66 k-points, cell with vacuum) on 16 vCPUs (AMD EPYC), summing to 17 min.", "r²SCAN single point, 3 runs: from 38 s (24 atoms, 126 k-points) to 41 s (48 atoms, 16 k-points, cell with vacuum) on 4 vCPUs (AMD EPYC), summing to 2.0 min.", "r²SCAN single point with band energies, 3 runs (cell with vacuum): from 1.8 min (72 atoms, 18 k-points, bands at 18 k-points) to 5.5 min (96 atoms, 66 k-points, bands at 18 k-points) on 16 vCPUs (AMD EPYC), summing to 9.8 min.", "r²SCAN single point with band energies (24 atoms, 72 k-points, bands at 1 k-point): 22 s on 4 vCPUs (AMD EPYC).", "HSE06 single point with band energies (24 atoms, 72 k-points, bands at 3 k-points): 70 s on 16 vCPUs (AMD EPYC).", "HSE06 single point (24 atoms, 72 k-points): 2.0 min on 16 vCPUs (AMD EPYC).", "HSE06 single point with band energies (24 atoms, 72 k-points, bands at 4 k-points): 72 s on 16 vCPUs (AMD EPYC).", "HSE06 single point, 3 runs (cell with vacuum): from 2.2 min (48 atoms, 8 k-points) to 4.9 min (72 atoms, 12 k-points) on 16 vCPUs (AMD EPYC), summing to 9.7 min.", "Together these used 19 vCPU-hours.", "These runs were for 3 cuts of its faces together."]}}